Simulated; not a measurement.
{"formula": "BaEr2ZnO5", "space_group": "Pnma", "property": "the electronic and static permittivities, Born charges and optical vibrations at Γ", "method": {"name": "the dielectric response, starting from the crystal as relaxed in r²SCAN+D3", "program": "our DFT code", "run_in": "r²SCAN+D3", "as_run": ["Our DFT code calculated the response to a field and the vibrations at Γ by perturbation theory in r²SCAN+D3, for the relaxed crystal."], "by_quantity": ["birefringence: r²SCAN+D3, of the electrons alone, at long wavelengths; in size", "refractive index: r²SCAN+D3, of the electrons alone, at long wavelengths"], "in_general": "Perturbation theory gives the electronic permittivity and, except in most magnets, the Born charges. Where it can't take the ground state's functional, another stands in. Harmonic vibrations give the ions' part. Against measurements, r²SCAN's electronic permittivity was typically 5% off (HSE06's 2%), at worst 31% high or 66% low, and the top frequency 3%. Across 120 crystals, r²SCAN's static permittivity was typically 4% off below 20, and 21% above. Our DFT code gives the electrons' response and force constants. A repeat uses VASP. Our own scripts take slopes where runs give only forces or Berry phases, impose symmetry and sum rules, find the modes, and apply Gonze and Lee's formulas.", "caveats": ["Our PAW files hold the 4f electrons of Er in the core, as those of a trivalent ion, so its 4f moments and levels are left out unless a method treats that shell by name."]}, "notes": ["Our DFT code calculated the response to a field and the vibrations at Γ by perturbation theory in r²SCAN+D3, for the relaxed crystal."], "values": {"electronic_permittivity": 4.2, "static_permittivity": 17.7, "refractive_index": 2.049, "birefringence": 0.019, "lowest_optical_vibration_at_Γ_in_cm⁻¹": 56, "highest_vibration_at_Γ_without_the_longitudinal_shift_in_cm⁻¹": 623, "highest_vibration_at_Γ_with_the_longitudinal_shift_in_cm⁻¹": 623}, "structure": {"cell": {"a": 12.182, "b": 5.646, "c": 6.972}, "sites": [["Ba", "4c", 0.1003, 0.25, 0.0778], ["Er", "4c", 0.2078, 0.25, 0.6214], ["Er", "4c", 0.4255, 0.25, 0.9011], ["Zn", "4c", 0.3489, 0.25, 0.3091], ["O", "4c", 0.3984, 0.25, 0.5774], ["O", "8d", 0.0655, 0.5014, 0.6654], ["O", "8d", 0.2246, 0.0002, 0.3609]], "relaxed_in": "r²SCAN+D3", "starting_structure": "a measured one from the Crystallography Open Database"}, "notes_on_the_results": {"notes": ["Electronic permittivity ε∞, with the ions held: 4.24 along a, 4.20 along b and 4.16 along c, with a mean of 4.20. Well below the gap and above the vibrations, the mean gives a refractive index of 2.049, and the birefringence is 0.019.", "Born charges in e, as means over directions, with their range over an element's sites: Ba +2.78, Er +3.68 to +3.79, Zn +2.07, O −2.49 to −2.42.", "Static permittivity, with the ions free and the cell held: 16.8 along a, 19.0 along b and 17.2 along c, with a mean of 17.7. Of the 13.5 that the ions add to the mean, 1.88 comes from the vibration at 284 cm⁻¹ (kinetic energy 80% O and 12% Er), 1.80 from that at 302 cm⁻¹ (80% O and 14% Zn) and 1.78 from that at 230 cm⁻¹ (91% O). The lowest vibration that adds 0.1 or more is at 77 cm⁻¹ (69% Ba and 26% Er), and adds 0.11. The polar vibrations' mean frequency, weighted by what each adds and taken over inverse squares, is 180 cm⁻¹.", "Optical vibrations at Γ, without the longitudinal shift, run from 56 to 623 cm⁻¹, and number 105. The lowest one's kinetic energy is 53% Er, 21% Ba and 17% O, and the highest one's 99% O. With the field that a long polar wave brings, the polar vibrations reach 621 cm⁻¹ at most, so the highest frequency is still the 623 of one that isn't polar."]}, "run_times": {"this_calculation": ["Our DFT code, r²SCAN+D3 DFPT Γ-point phonons, permittivity and Born charges with their ground state (36 atoms, 24 k-points, 96-point k-mesh for the field's response in a reduced basis): 25 min on 16 vCPUs (Intel Xeon)."]}}